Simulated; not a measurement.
{"formula": "BaGaAl", "space_group": "C2", "property": "optical response and colour of a metal", "method": {"name": "r²SCAN", "program": "dft", "known_error": "In our tests on 21 metals, its reflectance near 633 nm missed the measured one by 4 percentage points in the median, but by 19 to 28 in copper, TiN and AuAl₂, and in an earlier test by 38 in VN."}, "notes": ["The spectrum is that of independent particles, without local fields or spin–orbit coupling. The free electrons' damping isn't calculated, but taken as 0.1 eV. The transitions between bands are smeared by 0.1 eV, and their lifetimes, which would smooth peaks and dips, are left out.", "A reflectance is a flat surface's at normal incidence, and the colour is that of its mirror reflection in daylight. They and ε are means over polarisations. The film is free-standing and has that mean ε, and the sunlight is AM1.5G. The sphere is far smaller than the wavelength, and a value for a range is a mean over photon energy.", "The lowest plasmon is taken as the first energy at which ε₁ rises through zero with an ε₂ under 2, or under 5 if that zero is sharp. The strongest peak of energy loss can lie far higher. Over 8 eV ε₁ often grazes zero, so the plasmon can be many eV wide, and another zero could have counted. Its energy hasn't been tested against measurement."], "caution": "The crystal's structure or ground state is in some doubt; see the notes after the results.", "values": {"unscreened_plasma_energy_of_free_electrons_eV": 3.1, "least_unscreened_plasma_energy_over_polarisations_eV": 2.59, "polarisation_of_plasmon_and_onset": "in the direction in which the crystal conducts best", "lowest_plasmon_eV": 10.37, "interband_onset_eV": null, "reflectance_percent": {"450 nm": 52, "550 nm": 49, "633 nm": 47, "650 nm": 47}, "permittivity_at_633_nm": {"ε1": 7.3, "ε2": 17}, "interband_ε2": {"0.5 eV": 16, "0.75 eV": 18, "1 eV": 18, "1.25 eV": 15, "1.5 eV": 15, "2 eV": 17, "3 eV": 15, "5 eV": 4.9}, "colour_CIELAB": {"L*": 75, "a*": 0, "b*": -3, "C*": 3}, "sunlight_absorbed_by_an_opaque_piece_percent": 51, "daylight_through_a_10_nm_film_percent": 24, "width_of_hyperbolic_range_eV": 0.0, "absorption_of_a_small_sphere_in_water_um2_per_um3": {"400 to 700 nm": 13, "700 to 1350 nm": 5.8}, "mean_interband_ε2_from_800_to_2500_nm": 16}, "structure": {"cell": {"a": 8.238, "b": 10.431, "c": 4.492, "beta": 113.86}, "sites": [["Ba", "2a", 0, 0, 0], ["Ba", "2b", 0, 0.3812, 0.5], ["Ga", "4c", 0.1622, 0.6277, 0.2279], ["Al", "4c", 0.1605, 0.7435, 0.7285]], "relaxed_in": "r²SCAN", "starting_structure": "a calculated one from the Alexandria database"}, "ground_state": {"method": "r²SCAN", "program": "dft", "energy_above_hull_meV_per_atom": 55, "magnetic_order": "none"}, "notes_on_the_results": {"notes": ["The free electrons' plasma energy is 3.10 eV (3.7 at 14° from c, 2.9 along b and 2.6 at 38° from a). The plasmon is given for light polarised in the direction in which the crystal conducts best. That polarisation's ε₁ first rises through zero at 0.74 eV, but with an ε₂ of 17 that is too damped to count as a plasmon. The lowest zero that is sharp, or has little loss, is the plasmon at 10.37 eV.", "Up to 8 eV, the mean ε₂ of the transitions between bands has a local peak of 19 at 2.4 eV. For light polarised in the direction in which the crystal conducts best, the ε₂ of the transitions between bands is already over 1 at 0.3 eV, the lowest energy that is looked at, so no onset is given. A clear window, in which it stays under 1 just above the plasmon, is looked for only where the plasmon lies under 5 eV.", "At 633 nm, by axis, ε is 1.3 + 23i at 8° from c, 4.5 + 12i along b and 16 + 16i nearly perpendicular to the bc plane. Depending on the polarisation, the reflectance runs from 40 to 55%, a contrast of 15 points.", "The absorption of a small sphere of it in water has no strong, clear peak between 0.5 and 5 eV, but rises to 109 μm² per μm³ by 5 eV. The sphere's plasmon needs ε₁ near −3.5 and a small ε₂.", "From 0.52 eV to 1.13 eV, ε₁ is negative for one polarisation and positive for another, and that is the widest of several such stretches. But to count as hyperbolic it has to be larger in size than ε₂ in both, and no such range is 0.05 eV wide. Within that stretch it comes nearest at 0.65 eV, where ε is −8.7 + 20i at 33° from c and 4.9 + 11i at 57° from a.", "The remaining notes are on the crystal's structure and ground state.", "The crystal lies 55 meV per atom above another structure of this formula, one from Alexandria in space group P4/nmm."]}, "run_times": {"this_property": ["r²SCAN single point with independent-particle optics (6 atoms, 360 k-points, 86 bands, k·p interpolation between the k-points): 2.5 min on 4 vCPUs (Intel Xeon)."]}}